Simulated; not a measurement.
{"formula": "Na2AgAlAs2", "space_group": "Ibam", "property": "relaxed structure and formation energy", "method": {"name": "r²SCAN", "program": "dft", "known_error": "On compounds other than oxides and halides in our tests, it missed measured formation enthalpies by 0.06 eV per atom and volumes by 1.6% on average. Its competing phases and elements may have used any of our builds. Put on one zero, their energies agreed within 0.13 meV per atom in nine of ten, but about one magnetic run in fifty ended in another state."}, "notes": ["A learned potential took the relaxation's first steps, and DFT finished it. No distortion of lower symmetry was looked for, except any that an order of spins or orbitals brings, so the crystal may be unstable against one.", "The hull is built from a list of measured and predicted phases of these elements, in the same method. Most of those were relaxed by a learned potential and then loosely by DFT, which in a few left the potential's cell as it was.", "In our tests the cohesive energies of 22 transition metals missed by 0.4 eV per atom on average, and a compound carries its elements' errors in proportion.", "The formation energy is relative to bcc Na, fcc Ag, fcc Al and black As (not its usual form).", "Our list of phases has no other structure of this formula, so none was compared."], "structure": {"cell": {"a": 5.884, "b": 14.101, "c": 6.111}, "sites": [["Na", "8j", 0.2135, 0.1752, 0], ["Ag", "4a", 0, 0, 0.25], ["Al", "4b", 0.5, 0, 0.25], ["As", "8j", 0.2094, 0.3885, 0]], "relaxed_in": "r²SCAN", "before_relaxation": {"source": "a calculated one, made by putting other elements into a structure from the Materials Project or the Crystallography Open Database and relaxing it with the learned potential PET-OMat", "space_group": "Ibam", "cell": {"a": 5.948, "b": 14.232, "c": 6.16}, "sites": [["Na", "8j", 0.2127, 0.175, 0], ["Ag", "4a", 0, 0, 0.25], ["Al", "4b", 0.5, 0, 0.25], ["As", "8j", 0.208, 0.3883, 0]]}}, "values": {"formation_energy_eV_per_atom": -0.548, "energy_above_hull_meV_per_atom": 0, "cohesive_energy_eV_per_atom": 2.94, "band_gap_eV": 0.93, "gap_is_direct": true, "least_direct_gap_eV": 0.93, "density_g_per_cm3": 4.33, "volume_Å3_per_atom": 21.13, "magnetic_order": "none", "dimensions_of_bonding": 3, "is_polar": false, "nearest_neighbours_Å": {"Al–As": 2.51, "Ag–As": 2.78, "Na–As": 3.01}, "neighbours": {"Na": "5 As at 3.01 to 3.22 Å and 2 Ag at 3.16 Å", "Ag": "4 As at 2.78 Å, 2 Al at 2.94 Å, 2 Ag at 3.06 Å and 4 Na at 3.16 Å [AgAs₄ tetrahedron, angles 104 to 113°]", "Al": "4 As at 2.51 Å, 2 Ag at 2.94 Å and 2 Al at 3.06 Å [AlAs₄ tetrahedron, angles 103 to 121°]", "As": "2 Al at 2.51 Å (75° apart), 2 Ag at 2.78 Å and 5 Na at 3.01 to 3.22 Å"}, "shortest_distances_of_other_pairs_Å": {"Na–Al": 3.36, "Na–Na": 3.62}, "lowest_mixture_of_other_formulas": [{"formula": "Na2Al2As3", "space_group": "P2_1/c", "share_of_atoms": 0.583, "formation_energy_eV_per_atom": -0.635, "structure_is_from": "the Materials Project"}, {"formula": "Na2AgAs", "space_group": "Cmcm", "share_of_atoms": 0.333, "formation_energy_eV_per_atom": -0.473, "structure_is_from": "the Materials Project"}, {"formula": "Ag", "share_of_atoms": 0.083}], "energy_above_that_mixture_meV_per_atom": -20}, "notes_on_the_results": {"notes": ["Through its 5 As, Na shares edges with 8 Na, 2 Ag and 2 Al, and corners with 4 Na (Na–As–Na 144 to 146°), 6 Ag and 6 Al. Through its 4 As, Ag shares edges with 4 Na, 2 Ag and 2 Al, and corners with 12 Na and 4 Al. Through its 4 As, Al shares edges with 4 Na, 2 Ag and 2 Al, and corners with 12 Na and 4 Ag.", "The relaxed crystal is itself among the listed phases, one built by analogy with a form of Na₂LiAlAs₂.", "No moments survive from a start with parallel spins.", "The band gap is direct, at Γ.", "At its size, the gap in r²SCAN is typically 20 to 40% too narrow, by our tests, and can be under half the real one."]}, "run_times": {"relaxation_and_ground_state": ["The learned potential PET-MAD, first guess at the structure, which DFT may not use (12 atoms): 15 s on 4 vCPUs (AMD EPYC).", "r²SCAN single point, 3 runs (12 atoms): from 11 s (32 k-points, spin-polarised) to 16 s (192 k-points) on 4 vCPUs (Intel Xeon), summing to 41 s.", "r²SCAN relaxation (12 atoms, 75 k-points, 5 steps): 6 s on 16 vCPUs (AMD EPYC).", "r²SCAN single point with band energies (12 atoms, 96 k-points, bands at 108 k-points): 6 s on 16 vCPUs (AMD EPYC).", "r²SCAN single point with band energies (12 atoms, 96 k-points, bands at 4 k-points): 10 s on 4 vCPUs (Intel Xeon).", "Together these used 7.6 vCPU-minutes."]}}